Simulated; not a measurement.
{"formula": "WSe2", "space_group": "P6_3/mmc", "property": "Seebeck coefficient against doping and temperature", "of": {"carriers": "holes"}, "method": {"name": "Boltzmann equation at a constant relaxation time, on r²SCAN's bands with spin–orbit coupling and without rVV10", "program": "The DFT code and BoltzTraP2 26.3.1", "known_error": "In our only tests with gaps over 1 eV in r²SCAN, on three oxides and TiCoSb, whose gaps reach 2.2 eV, it fell short of all 14 measured coefficients, typically by a third. Our checks add no k-points between the lines that a note describes, so a value can occasionally be off by several times what they show, above all where many bands cross near an edge, as in a supercell."}, "notes": ["Each mass is that of one parabolic band with as many holes and the same conductivity or Seebeck coefficient. Those are of the holes alone, and count the undoped crystal's own among them.", "The values without an axis are for grains of all orientations side by side.", "While one sign of carrier conducts, the coefficient depends on how the relaxation time changes with energy, and not on its length. The second set of values has scattering in proportion to the density of states, which in doped crystals missed measurements by more, nearly always falling short, and sometimes had the wrong sign.", "Doping only moves the Fermi level in the static crystal's bands, which is crude at 10²¹ per cm³. Phonon drag and polarons are left out, and whether the crystal can be so doped or so heated isn't calculated.", "The remaining notes are on the crystal's structure and ground state.", "The gap in r²SCAN+rVV10 is typically 20 to 30% too narrow, by our tests."], "caution": "Some of these results are doubtful; see the notes after them.", "structure": {"cell": {"a": 3.3, "c": 13.15}, "sites": [["W", "2c", "1/3", "2/3", 0.25], ["Se", "4f", "1/3", "2/3", 0.6233]], "relaxed_in": "r²SCAN+rVV10", "starting_structure": "a measured one from the Crystallography Open Database"}, "values": {"net_doping_per_cm3": [1e+18, 1e+19, 1e+20, 1e+21], "seebeck_coefficient_microvolt_per_K": {"300 K": [476, 283, 133, 38], "600 K": [601, 405, 223, 73], "900 K": [572, 466, 274, 104]}, "seebeck_coefficient_with_scattering_by_density_of_states_microvolt_per_K": {"300 K": [418, 225, 62, 22], "600 K": [514, 317, 140, 41], "900 K": [540, 382, 196, 59]}, "seebeck_coefficient_by_axis_microvolt_per_K": {"a": {"300 K": [479, 286, 140, 38], "600 K": [610, 413, 230, 74], "900 K": [586, 472, 280, 106]}, "c": {"300 K": [469, 274, 112, 37], "600 K": [575, 379, 197, 67], "900 K": [520, 441, 252, 98]}}, "conductivity_over_relaxation_time_1e18_per_ohm_m_s": {"300 K": [0.035, 0.35, 3.6, 35], "600 K": [0.036, 0.36, 3.6, 33], "900 K": [0.039, 0.35, 3.5, 31]}, "conductivity_over_relaxation_time_by_axis_1e18_per_ohm_m_s": {"a": {"300 K": [0.038, 0.38, 4.0, 43], "600 K": [0.041, 0.41, 4.2, 41], "900 K": [0.046, 0.41, 4.2, 39]}, "c": {"300 K": [0.029, 0.29, 2.8, 17], "600 K": [0.026, 0.26, 2.4, 17], "900 K": [0.025, 0.22, 2.1, 16]}}, "undoped_seebeck_coefficient_microvolt_per_K": {"600 K": -189, "900 K": -110}, "undoped_seebeck_coefficient_with_scattering_by_density_of_states_microvolt_per_K": {"600 K": 292, "900 K": 197}, "undoped_seebeck_coefficient_by_axis_microvolt_per_K": {"a": {"600 K": -130, "900 K": -68}, "c": {"600 K": -339, "900 K": -231}}, "undoped_conductivity_over_relaxation_time_1e18_per_ohm_m_s": {"600 K": 0.00029, "900 K": 0.018}, "undoped_conductivity_over_relaxation_time_by_axis_1e18_per_ohm_m_s": {"a": {"600 K": 0.00031, "900 K": 0.02}, "c": {"600 K": 0.00025, "900 K": 0.014}}, "undoped_carriers_of_each_sign_per_cm3": {"600 K": 3500000000000000.0, "900 K": 2.3e+17}, "fermi_level_below_the_valence_band_top_eV": {"300 K": [-0.07, -0.01, 0.09, 0.3], "600 K": [-0.21, -0.09, 0.05, 0.29], "900 K": [-0.38, -0.2, -0.01, 0.27]}, "conductivity_mass_in_electron_masses": {"300 K": [0.8, 0.8, 0.79, 0.81], "600 K": [0.78, 0.78, 0.78, 0.85], "900 K": [0.8, 0.8, 0.81, 0.9]}, "seebeck_mass_in_electron_masses": {"300 K": [0.87, 0.89, 1.1, 1.3], "600 K": [1.2, 1.2, 1.3, 1.3], "900 K": [1.3, 1.3, 1.3, 1.3]}, "highest_power_factor_over_relaxation_time_1e10_W_per_m_K2_s": {"300 K": 9.6, "600 K": 24, "900 K": 38}, "doping_at_that_power_factor_per_cm3": {"300 K": 3e+20, "600 K": 4e+20, "900 K": 5e+20}, "seebeck_coefficient_at_that_power_factor_microvolt_per_K": {"300 K": 92, "600 K": 137, "900 K": 154}, "with_a_coefficient_of_at_least_100_microvolt_per_K": {"highest_power_factor_over_relaxation_time_1e10_W_per_m_K2_s": {"300 K": 9.4}, "doping_at_that_power_factor_per_cm3": {"300 K": 3e+20}, "seebeck_coefficient_at_that_power_factor_microvolt_per_K": {"300 K": 100}}, "gap_of_these_bands_eV": 1.07}, "ground_state": {"method": "r²SCAN+rVV10", "program": "dft", "energy_above_hull_meV_per_atom": 0, "magnetic_order": "none"}, "notes_on_the_results": {"notes": ["The undoped crystal's own electrons and holes change the coefficient by 10 μV/K or more up to 10¹⁸ per cm³ at 900 K, and the second set's often at heavier doping and lower temperature too. Those values hang on the gap, and on giving electrons and holes the same relaxation time. r²SCAN usually makes a gap too narrow. HSE06 gives these bands a gap of 1.40 eV.", "The bands have a gap of 1.07 eV, against a gap of 1.14 eV without spin–orbit coupling.", "The sums count the calculated bands' states within 1.2 eV of the band edges, with BoltzTraP2's limit on the Fermi function's argument (fd._FD_XMAX) set to 60. For the second set, our script finds the mean squared velocity at each energy in bins of 0.005 meV, on up to eight randomly shifted k-meshes.", "BoltzTraP2 interpolated the bands from 291 k-points that symmetry leaves distinct, and misses further points near the edges by about 1 meV. The crystal's lattice planes lie up to 13.1 Å apart, so each k-point near a band edge was put on a line of 12 across the zone, at right angles to those planes. As a check, the sums were repeated with lines of half as many, and with a Fourier series that is smoother from one line to the next, each time with other random shifts. That changes the given tables of Seebeck coefficients and conductivities by 5% or less, with a coefficient's size taken as at least 86 μV/K and at most 500.", "The undoped values hang on the gap, and the coefficient above all on the assumption that electrons and holes have the same relaxation time. At 600 and 900 K the two sets disagree even in its sign, so the bands alone don't settle it. At 600 K they hold only for a perfect crystal, since a real one's defects can outnumber so few carriers. At 300 K so few carriers cross the gap that they aren't given.", "The highest power factor is sought among the dopings of 10¹⁷ to 10²¹ per cm³ that give the coefficient the carriers' own sign, and leave the Fermi level within 0.5 eV of the gap. At 300 K its coefficient is under 100 μV/K in size, so the carriers' own conduction of heat would leave a poor thermoelectric."]}, "run_times": {"this_property": ["r²SCAN single point, 2 runs (6 atoms): 3 s (98 k-points) and 3 s (363 k-points) on 4 vCPUs (AMD EPYC).", "r²SCAN single point with band energies, 2 runs (6 atoms, 98 k-points): 4 s (bands at 27 k-points) and 5 s (bands at 70 k-points) on 4 vCPUs (AMD EPYC).", "r²SCAN+SOC single point with band energies, 3 runs (6 atoms, 98 k-points): from 31 s (bands at 10 k-points) to 8.8 min (bands at 185 k-points) on 4 vCPUs, summing to 10 min.", "r²SCAN+SOC single point with band energies (6 atoms, 98 k-points, bands at 110 k-points): 42 s on 16 vCPUs (AMD EPYC).", "BoltzTraP2, band interpolation and Boltzmann transport, 3 runs (6 atoms, 7 bands): from 14 s (186 irreducible k-points) to 17 s (291 irreducible k-points) on 4 vCPUs (Intel Xeon), summing to 48 s.", "Together these used 56 vCPU-minutes."]}}